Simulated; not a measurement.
{"formula": "NaTcO4", "space_group": "I4_1/a", "property": "elastic stiffness", "method": {"name": "r²SCAN, from the stresses under strains of about 1% with the atoms relaxed, at 0 K", "program": "dft", "known_error": "In our tests of r²SCAN on semiconductors and insulators without moments, the bulk modulus was typically 6% from the measured one (167 crystals), and the shear modulus 4%, mostly too high (57)."}, "notes": ["The constants are the independent ones, in Voigt's notation, with x along a and y in the plane of a and b.", "The first three moduli are a polycrystal's, as Hill's means of Reuss's and Voigt's bounds, and they give the sound speeds and the Debye temperature. The hydrostatic bulk modulus is a single crystal's, in the limit of zero pressure. The minimum conductivity is Cahill's estimate of what vibrations alone would carry in the same solid fully disordered, at high temperature, and isn't the crystal's.", "An elastically stable crystal can still have unstable vibrations.", "The remaining notes are on the crystal's structure and ground state.", "The gap in r²SCAN is typically 20 to 30% too narrow, by our tests."], "caution": "The crystal's structure or ground state is in some doubt; see the notes after the results.", "values": {"bulk_modulus_GPa": 32.2, "shear_modulus_GPa": 15.9, "young_modulus_GPa": 41.0, "poisson_ratio": 0.29, "elastically_stable": true, "elastic_constants_GPa": {"C11": 55.4, "C12": 14.8, "C13": 24.2, "C33": 53.4, "C44": 16.1, "C66": 14.6, "C16": -0.4}, "density_g_per_cm3": 3.74, "hydrostatic_bulk_modulus_GPa": 32.2, "bulk_modulus_bounds_GPa": [32.2, 32.2], "shear_modulus_bounds_GPa": [15.7, 16.1], "universal_anisotropy_index": 0.11, "bulk_over_shear_modulus": 2.03, "young_moduli_along_x_y_z_GPa": [44.1, 44.1, 36.7], "linear_compressibilities_along_x_y_z_per_TPa": [11.3, 11.3, 8.46], "longitudinal_sound_speed_km_per_s": 3.78, "transverse_sound_speed_km_per_s": 2.06, "mean_sound_speed_km_per_s": 2.3, "debye_temperature_K": 286, "minimum_lattice_thermal_conductivity_W_per_m_K": 0.77}, "structure": {"origin_choice": 2, "cell": {"a": 5.305, "c": 11.659}, "sites": [["Na", "4a", 0, 0.25, 0.125], ["Tc", "4b", 0, 0.25, 0.625], ["O", "16f", 0.133, 0.0177, 0.7078]], "relaxed_in": "r²SCAN", "starting_structure": "a calculated one from the Open Quantum Materials Database"}, "ground_state": {"method": "r²SCAN", "program": "dft", "energy_above_hull_meV_per_atom": 0, "magnetic_order": "none"}, "notes_on_the_results": {"notes": ["The remaining notes are on the crystal's structure and ground state.", "Learned potentials relaxed some other structures of this formula and put them higher, and DFT didn't calculate them, so one may still be lower."]}, "run_times": {"this_property": ["r²SCAN relaxation in a fixed cell for the elastic constants, 5 runs (12 atoms, 128 k-points): from 8 s (3 steps) to 18 s (5 steps) on 16 vCPUs (AMD EPYC), summing to 67 s."]}}